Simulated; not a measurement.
{"formula": "Ti3CoIr2", "space_group": "Cmmm", "property": "Bader charges", "method": {"name": "r²SCAN, with Bader's analysis of the density", "program": "our DFT code", "known_error": "In our tests on over 100 crystals, our DFT code's and VASP's mean charges of an element differed by 0.01 e in the median, and by about 0.3 e at most, in perchlorates, where our DFT code's match a calculation with all the electrons."}, "notes": ["Sites are numbered by element in the order of the structure's list, and are given only where an element's atoms differ by 0.05 e or more.", "A Bader charge is not an oxidation state: in a salt it's usually smaller, and in an alloy it also counts how the atoms share the space.", "Our own script averages the atoms' charges, and gives any maximum of the density on a bond between two like atoms of a non-metal or metalloid to those atoms.", "Electrons between the atoms, as in an electride, count as an atom's unless the density has a maximum there.", "The values leave out spin–orbit coupling.", "The remaining notes are on the crystal's structure and ground state.", "r²SCAN puts the magnetic metals Cr, Fe and Co too low in energy beside many of their compounds, so one that has been made can seem unstable, most of all where that element is among its competing phases.", "r²SCAN can give a metal moments that are too large, or that the real one lacks, and can choose the wrong order."], "values": {"mean_charges_e": {"Ti": 1.47, "Co": -0.87, "Ir": -1.77}, "charges_of_unlike_sites_e": {"Ti1": 1.51, "Ti2": 1.45, "Ir1": -2.17, "Ir2": -1.44, "Ir3": -1.73}, "mean_basin_volumes_Å3": {"Ti": 9.2, "Co": 15.3, "Ir": 21.7}}, "structure": {"cell": {"a": 4.252, "b": 12.774, "c": 6.364}, "sites": [["Ti", "4k", 0, 0, 0.2434], ["Ti", "8n", 0, 0.331, 0.2392], ["Co", "4i", 0, 0.1667, 0], ["Ir", "2b", 0.5, 0, 0], ["Ir", "2c", 0.5, 0, 0.5], ["Ir", "4j", 0, 0.1661, 0.5]], "relaxed_in": "r²SCAN", "starting_structure": "a calculated one from the Alexandria database"}, "ground_state": {"method": "r²SCAN", "program": "our DFT code", "energy_above_hull_meV_per_atom": 19, "magnetic_order": "antiferromagnetic"}, "run_times": {"this_property": ["Our DFT code, r²SCAN single point with Bader charges (24 atoms, 288 k-points, spin-polarised): 64 s on 16 vCPUs (AMD EPYC)."]}}